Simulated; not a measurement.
{"formula": "FeAlF5", "space_group": "Immm", "property": "Bader charges", "method": {"name": "r²SCAN+U (U = 2.5 eV on Fe), with Bader's analysis of the density", "program": "our DFT code", "known_error": "In our tests on over 100 crystals, our DFT code's and VASP's mean charges of an element differed by 0.01 e in the median, and by about 0.3 e at most, in perchlorates, where our DFT code's match a calculation with all the electrons."}, "notes": ["Sites are numbered by element in the order of the structure's list, and are given only where an element's atoms differ by 0.05 e or more.", "A Bader charge is not an oxidation state: in a salt it's usually smaller, and in an alloy it also counts how the atoms share the space.", "Our own script averages the atoms' charges, and gives any maximum of the density on a bond between two like atoms of a non-metal or metalloid to those atoms.", "The remaining notes are on the crystal's structure and ground state.", "In our tests on five chlorides and bromides, the gap in r²SCAN with a U was up to 1.5 eV too narrow. We have tested no fluoride, whose gap may be several eV too narrow.", "r²SCAN+U can choose the wrong magnetic order, or give one to a crystal that really has none."], "structure": {"cell": {"a": 3.564, "b": 6.205, "c": 7.476}, "sites": [["Fe", "2a", 0, 0, 0], ["Al", "2c", 0.5, 0.5, 0], ["F", "2d", 0.5, 0, 0.5], ["F", "4h", 0, 0.2926, 0.5], ["F", "4i", 0, 0, 0.2605]], "relaxed_in": "r²SCAN+U (U = 2.5 eV on Fe)", "starting_structure": "a measured one from the Crystallography Open Database"}, "values": {"mean_charges_e": {"Fe": 1.63, "Al": 2.65, "F": -0.86}, "charges_of_unlike_sites_e": {"F1": -0.9, "F2": -0.85, "F3": -0.84}, "mean_basin_volumes_Å3": {"Fe": 10.2, "Al": 3.0, "F": 13.9}}, "ground_state": {"method": "r²SCAN+U", "program": "our DFT code", "energy_above_hull_meV_per_atom": 16, "magnetic_order": "antiferromagnetic"}, "run_times": {"this_property": ["Our DFT code, r²SCAN+U single point with Bader charges (14 atoms, 288 k-points, spin-polarised): 16 s on 16 vCPUs (AMD EPYC)."]}}